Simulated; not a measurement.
{"formula": "Cu2GeS3", "space_group": "Imm2", "property": "electric field gradients and quadrupole couplings", "method": {"name": "r²SCAN", "program": "dft", "known_error": "In our tests on 74 crystals, 83 quadrupole couplings of various elements lay typically 10% from the measured ones, and within 25% four times in five, though small ones can be far off."}, "notes": ["The gradients are for atoms at rest. Vzz is the tensor's principal value of largest size. A coupling is the size of eQVzz/h, for the isotope's tabulated quadrupole moment Q (Stone, IAEA, INDC(NDS)-0833, 2021). A site's number counts its element's sites in the structure's order.", "The remaining notes are on the crystal's structure and ground state.", "r²SCAN puts Cu's and Ag's filled d levels too high, so such a compound's gap is typically 0.6 to 1.1 eV too narrow, and can close."], "caution": "Some of these results are doubtful; see the notes after them.", "structure": {"cell": {"a": 3.748, "b": 11.104, "c": 5.277}, "sites": [["Cu", "4d", 0, 0.3334, 0], ["Ge", "2a", 0, 0, 0.0305], ["S", "2b", 0, 0.5, 0.2591], ["S", "4d", 0, 0.1678, 0.2563]], "relaxed_in": "r²SCAN", "starting_structure": "a calculated one from the Materials Project"}, "values": {"sites": {"Cu": {"Vzz_1e21_V_per_m2": 1.75, "asymmetry": 0.03, "Vzz_axis": "at 87° to its shortest bond (to S)", "isotope": "63Cu", "quadrupole_coupling_size_MHz": 9.33, "highest_NQR_line_MHz": 4.67}, "Ge": {"Vzz_1e21_V_per_m2": -8.21, "asymmetry": 0.49, "isotope": "73Ge", "quadrupole_coupling_size_MHz": 38.9, "highest_NQR_line_MHz": 6.36}, "S1": {"Vzz_1e21_V_per_m2": -12.6, "asymmetry": 0.79, "isotope": "33S", "quadrupole_coupling_size_MHz": 21.2, "highest_NQR_line_MHz": 11.7}, "S2": {"Vzz_1e21_V_per_m2": 13.8, "asymmetry": 0.09, "isotope": "33S", "quadrupole_coupling_size_MHz": 23.2, "highest_NQR_line_MHz": 11.6}}}, "ground_state": {"method": "r²SCAN", "program": "dft", "energy_above_hull_meV_per_atom": 11, "magnetic_order": "none"}, "notes_on_the_results": {"notes": ["By Löwdin's projections, Cu's d orbitals hold 9.78 electrons, and dxy + dx²−y² − (dxz + dyz)/2 − dz² is +0.01, with z along the axis of Vzz. These counts move charge from anions to cations, so they compare only between sites with like neighbours, and to about 0.03 electron. A positive imbalance makes Vzz more positive, but uneven p orbitals, which aren't counted, often outweigh it.", "At Ge, S1 and S2, a coarser mesh of k-points may change the gradient by up to a quarter, or by 0.04 × 10²¹ V/m² where it is small."]}, "run_times": {"this_property": ["r²SCAN single point with electric field gradients (6 atoms, 3,888 k-points): 32 s on 16 vCPUs (Intel Xeon).", "r²SCAN single point with electric field gradients (6 atoms, 1,728 k-points): 26 s on 4 vCPUs (AMD EPYC).", "r²SCAN single point (6 atoms, 960 k-points): 18 s on 4 vCPUs (AMD EPYC).", "Together these used 11 vCPU-minutes."]}}